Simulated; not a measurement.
{"property": "how strain changes a hop's barrier", "host": "quartz-type GeO2", "formula": "GeO2", "defect": "an interstitial Mo", "symbol": "Mo_i", "method": "Plane-wave PAW DFT, in a supercell of 126 sites with one k-point away from Γ, Gaussian smearing of 0.01 eV and no symmetry, at 0 K and without vibrations, dispersion or spin–orbit coupling. The starts are the lowest form and the highest saddle of the lowest path for long-range travel that a search with elastic bands had found in r²SCAN, without strain and with an older build. r²SCAN relaxed the atoms to 0.005 eV/Å without strain, and to 0.01 at each strain of the series. The saddle, to twice those forces, came from a minimum-mode search that tested its curvature and order once but not its ends, and was mostly followed by relaxations across that mode and our own Newton steps along it. HSE06 and PBEsol each moved the atoms again, without strain. Each method has its own lattice and elastic constants, and its cutoff's middle is 570 eV in r²SCAN, 510 eV in HSE06 and 510 eV in PBEsol. Each relaxed cell was searched for lower electronic states, with an open shell's net spin held. A strained one starts from the unstrained structure and magnetic order, so another form may come lower under strain. Dipoles come from the stress less the perfect supercell's, averaged over the defect's own symmetry. Charged formation energies have Kumagai and Oba's correction, with r²SCAN's static permittivity and its slope in the strain. Their dipoles take the band edge's own slope, in place of the program's estimated offset. A barrier is a plain difference of energies.", "known_error": "This kind missed its check against measurements. The main methods missed five measured migration volumes, all small, by 93% of their mean size on average. Only one was in a host with a gap, germanium, where r²SCAN has the right sign but over twice the size. No saddle's anisotropy was checked. A migration volume can depend on the supercell's size, mostly in oxides and Ge. In r²SCAN a larger supercell changed 13 of 77 migration volumes by over 10% and 0.5 Å³, with a median of 19% among those. Ten of them were among the 32 in oxides, and two among the five in Ge.", "definitions": "Strain and stress are positive in tension. The conventional cell's a lies along x and its b in the plane of x and y, and tensors are listed as xx, yy, zz, yz, xz and xy. The elastic dipole is minus the formation energy's slope in the strain, with the atoms' chemical potentials fixed. The relaxation volume is that energy's slope in the pressure, where 1 Å³ is 6.24 meV/GPa. It's the crystal's change of volume at a fixed number of sites. An atom's listed neighbours are only its nearest, and may leave out bonds that are over about a tenth longer. A charged defect's values depend on where its electrons go, and have the Fermi level tied to the valence band's top unless they name the conduction band. Where a strain splits either edge, dipoles and slopes take its mean. The barrier is the saddle's energy over the lowest form's, which needn't lie beside it, and leaves out the defect's formation. The migration dipole is the saddle's less the mean over the lowest form's orientations, and a positive migration volume means that pressure raises the barrier. Under biaxial strain the crystal is a film on the named plane with a free face, and under uniaxial stress a bar along the named direction with free sides, both by linear elasticity. Slopes are for the printed orientation under each equivalent plane or direction. The series takes at each sign the one that lowers the energy most, as if the defect could turn, and does so for the form and the saddle separately, so it gives the easiest copy of this hop, which needn't be enough for long-range travel. The barrier's slopes hold only while a strain splits the lowest form's orientations by less than kT.", "notes": ["Another form lay within 0.15 eV of the lowest, and could fall below it under strain.", "Another path's top lay within 0.15 eV of this saddle, and could come lower under strain.", "This charge needn't be the stable one at a given Fermi level.", "Without strain, one such path runs only along one line, or any equivalent one, and the search found none as low that spreads further.", "All the methods share a supercell and k-point that needn't have the host's symmetry. Where an unpaired electron has nearly equal orbitals to choose from, that can pick one or turn the dipole."], "host_crystal": {"space_group": "P3_121", "a_b_c_Å": {"r²SCAN": [4.987, 4.987, 5.675], "HSE06": [5.066, 5.066, 5.698], "PBEsol": [4.989, 4.989, 5.691]}, "volume_per_atom_Å3": {"r²SCAN": 13.58, "HSE06": 14.07, "PBEsol": 13.63}, "bulk_modulus_GPa": {"r²SCAN": 40, "HSE06": 37, "PBEsol": 36}, "elastic_constants_in_r²SCAN_GPa": {"C11": 62, "C12": 24, "C13": 25, "C33": 111, "C44": 34, "C66": 19}, "band_gap_eV": {"r²SCAN": 4.22, "HSE06": 5.51, "PBEsol": 3.38}, "gap_under_pressure_meV_per_GPa": {"r²SCAN": 41.7, "HSE06": 56.0, "PBEsol": 31.1}}, "lowest_form": {"charge": 2, "net_spin_μB": 2, "structure_in_r²SCAN": {"point_group_within_0.04_Å": "1", "in_words": "One Mo lies between the sites, with 4 O at 1.81 to 2.02 Å and 1 O at 2.33 Å. One O has 1 Ge at 1.77 Å, 1 Mo at 2.00 Å and 1 Ge at 2.01 Å, and lies 0.55 Å from a site of O, which in the perfect crystal has 2 neighbours at a mean 1.75 Å. One Ge lies between the sites, with 1 O at 1.83 Å and 1 O at 2.01 Å. A site of Ge, which in the perfect crystal has 4 neighbours at a mean 1.75 Å, is empty, with 3 O at 1.65 to 1.73 Å and 1 O at 2.04 Å from its middle. The host's other largest moves are O by 0.46 Å, O by 0.43 Å, O by 0.42 Å and O by 0.40 Å. The largest moments, in μB, are 1.56 on Mo and 0.10 on O.", "nearest_atoms_Å": ["O 0.42 -0.69 -0.59", "Ge 1.27 1.00 0.11", "Mo -1.52 -0.39 -0.25", "O 1.01 0.60 1.87", "O -0.89 1.43 -0.08", "Ge 1.36 -2.09 -1.16", "O -1.64 -1.19 1.37", "O -2.02 -1.72 -1.68", "O -3.84 -0.43 -0.44", "O 0.52 3.00 -1.94"]}, "Bader_charges_and_volumes_in_r²SCAN": "Mo +2.26 e and 12.9 Å³; O -1.26 e and 13.4 Å³; Ge +1.40 e and 15.1 Å³; the perfect host's Ge +2.56 e and 7.6 Å³; the perfect host's O -1.28 e and 16.6 Å³", "elastic_dipole_eV": {"r²SCAN": [4.7, 6.9, 7.2, 0.8, 2.1, 1.8], "HSE06": [2.8, 6.7, 6.3, -0.2, 1.6, 1.5], "PBEsol": [3.8, 6.2, 7.2, 0.8, 2.1, 1.3]}, "relaxation_volume_Å3": {"r²SCAN": 24.3, "HSE06": 21.8, "PBEsol": 23.7}, "relaxation_volume_with_the_Fermi_level_at_the_conduction_band_Å3": {"r²SCAN": 37.6, "HSE06": 39.7, "PBEsol": 33.7}}, "saddle": {"charge": 2, "net_spin_μB": 2, "structure_in_r²SCAN": {"point_group_within_0.04_Å": "2", "in_words": "One Mo lies between the sites, with 6 O at 2.13 to 2.23 Å, 2 Ge at 2.63 to 2.64 Å and 2 Ge at 2.98 to 2.99 Å. The host's other largest moves are O by 0.50 Å, O by 0.49 Å, O by 0.40 Å and O by 0.38 Å. The largest moments, in μB, are 1.72 on Mo.", "nearest_atoms_Å": ["Mo 0.00 0.00 0.00", "O -0.11 -1.63 -1.36", "O -1.34 -0.91 1.37", "O -0.75 0.77 -1.96", "O 1.05 -0.28 1.95", "O 2.16 0.18 -0.53", "O -0.92 1.97 0.51", "Ge -2.04 1.43 -0.83", "Ge 2.28 -1.05 0.81", "Ge -0.22 -0.65 -2.90", "Ge -0.43 -0.53 2.91", "O 1.89 -2.68 0.33", "O -3.27 0.30 -0.33"]}, "Bader_charges_and_volumes_in_r²SCAN": "Mo +1.52 e and 14.2 Å³", "elastic_dipole_eV": {"r²SCAN": [4.3, 4.5, 7.3, 2.6, -4.5, 0.2], "HSE06": [3.3, 2.9, 5.1, 2.1, -3.5, 0.0], "PBEsol": [3.1, 3.9, 6.9, 2.7, -4.6, 0.7]}, "relaxation_volume_Å3": {"r²SCAN": 19.6, "HSE06": 15.0, "PBEsol": 18.2}, "relaxation_volume_with_the_Fermi_level_at_the_conduction_band_Å3": {"r²SCAN": 32.9, "HSE06": 32.9, "PBEsol": 28.2}}, "hop": {"largest_moves_between_its_ends": "Mo by (0.6, -0.3, 0.6) Å", "barrier_eV": {"r²SCAN": 1.27, "HSE06": 1.09, "PBEsol": 1.41}, "migration_dipole_eV": {"r²SCAN": [-1.6, -1.4, 0.1, 2.6, -4.5, 0.2], "HSE06": [-1.5, -1.9, -1.2, 2.1, -3.5, 0.0], "PBEsol": [-1.9, -1.1, -0.4, 2.7, -4.6, 0.7]}, "migration_volume_Å3": {"r²SCAN": -5.0, "HSE06": -7.0, "PBEsol": -5.8}, "slopes_of_the_barrier": {"meV_per_%_of_biaxial_strain": {"(0 0 1)": {"r²SCAN": 30, "HSE06": 29, "PBEsol": 28}}, "meV_per_%_of_strain_under_uniaxial_stress": {"[1 0 0], [0 1 0]": {"r²SCAN": 11, "HSE06": 8, "PBEsol": 15}, "[1 1 0]": {"r²SCAN": 8, "HSE06": 17, "PBEsol": -1}}}, "classical_rates_with_an_assumed_prefactor_of_1e13_per_s": {"at_400_°C": {"log10_of_hops_per_s": {"r²SCAN": 3.5, "HSE06": 4.8, "PBEsol": 2.4}, "factor_at_1_GPa_of_pressure": {"r²SCAN": 1.7, "HSE06": 2.1, "PBEsol": 1.9}, "range_of_the_methods_in_decades": 2.4}}}, "agreement_of_the_methods": "Each of the defect's volumes and slopes has 3 methods. Of the 8 that aren't close to zero, they differ on the sign of 1 (the uniaxial slope for the barrier on [1 1 0]), and their range is a median 19% of the largest size.", "series_in_r²SCAN": {"hydrostatic_pressure": {"volume_change_%": [-1.5, 0.0, 1.5], "pressure_GPa": [0.62, 0.0, -0.58], "lowest_form": {"mean_distance_from_Mo_to_its_4_nearest_O_Å": [1.94, 1.941, 1.941]}, "saddle": {"mean_distance_from_Mo_to_its_6_nearest_O_Å": [2.192, 2.196, 2.2]}, "barrier_eV": [1.249, 1.266, 1.285]}, "biaxial_strain_on_(0 0 1)": {"strain_%": [-2.0, -1.0, 0.0, 1.0, 2.0], "stress_GPa": [-1.6, -0.77, 0.0, 0.72, 1.4], "volume_change_per_unit_strain": 1.54, "lowest_form": {"mean_distance_from_Mo_to_its_4_nearest_O_Å": [1.938, 1.939, 1.941, 1.942, 1.943]}, "saddle": {"mean_distance_from_Mo_to_its_6_nearest_O_Å": [2.188, 2.192, 2.196, 2.2, 2.204]}, "barrier_eV": [1.212, 1.237, 1.266, 1.297, 1.333]}, "uniaxial_stress_along_[1 0 0]_unless_another_is_named": {"strain_%": [-1.0, 0.0, 1.0], "stress_GPa": [-0.51, 0.0, 0.51], "volume_change_per_unit_strain": 0.52, "lowest_form": {"direction": ["[1 0 0]", null, "[1 1 0]"], "mean_distance_from_Mo_to_its_4_nearest_O_Å": [1.939, 1.941, 1.942]}, "saddle": {"direction": ["[1 0 0]", null, "[1 1 0]"], "mean_distance_from_Mo_to_its_6_nearest_O_Å": [2.194, 2.196, 2.195]}, "barrier_eV": [1.271, 1.266, 1.3]}}, "run_times": ["r²SCAN relaxation and search for lower states of the perfect supercell, in the DFT code (126 atoms): 163 s on 8 vCPUs (AMD EPYC).", "r²SCAN relaxation and search for lower states, in the DFT code (127 atoms): 358 s on 8 vCPUs (AMD EPYC 9755).", "r²SCAN relaxations and searches for lower states under strain of the perfect supercell, in the DFT code, 4 runs (126 atoms): 293 to 510 s each on 8 vCPUs (AMD EPYC).", "r²SCAN relaxations and searches for lower states under strain, in the DFT code (127 atoms): 2,457 s on 8 vCPUs (AMD EPYC 9755).", "r²SCAN saddle search and search for lower states, in the DFT code (127 atoms): 2,627 s on 8 vCPUs (AMD EPYC 9755).", "r²SCAN saddle searches and searches for lower states under strain, in the DFT code (127 atoms): 1,935 s on 8 vCPUs (AMD EPYC 9755).", "HSE06 relaxation and search for lower states of the perfect supercell, in the DFT code (126 atoms): 28 s on one H200.", "HSE06 relaxation and search for lower states, in the DFT code (127 atoms): 33 s on one H100.", "HSE06 saddle search and search for lower states, in the DFT code (127 atoms): 37 s on one H100.", "PBEsol relaxation and search for lower states of the perfect supercell, in the DFT code (126 atoms): 83 s on 8 vCPUs (AMD EPYC).", "PBEsol relaxation and search for lower states, in the DFT code (127 atoms): 189 s on 8 vCPUs (AMD EPYC 9755).", "PBEsol saddle search and search for lower states, in the DFT code (127 atoms): 181 s on 8 vCPUs (AMD EPYC 9755)."]}